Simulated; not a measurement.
{"formula": "Ti2NbCo3", "space_group": "Imma", "property": "orbital make-up of the electronic states", "method": {"name": "r²SCAN, with Löwdin's projections of the states", "program": "our DFT code", "known_error": "In our tests on 61 crystals, our DFT code and VASP agreed within 0.05 eV on a centre and 1 point on a share nine times in ten, but another choice of orbitals often changes a share by 10 to 60% of itself, and typically moves a centre by 0.1 eV, or by 0.3 for an early metal's d and 0.7 for a metal's p."}, "notes": ["Our DFT code projects the states on free atoms' orbitals, made orthogonal by Löwdin's method, and our own script averages over energy, so counts and shares are approximate.", "A shell's centre is the mean energy of the middle 80% of its filled states, over all its element's atoms, and its marks are the means around their 10% and 90% points. Its count includes its share of the bonds, so a formally empty shell has one too.", "Energies are from the Fermi level, and states are counted down to −12 eV, or −17 for Ti 3d and Nb 4d. A shell may have gaps between its marks, so its centre is a mean and needn't be a level. Weight in a distant band can pull a mark far out, and the centre too.", "Densities of states are of both spins, and are converged to about 5%, except beside narrow peaks and in dips. Those at the Fermi level are averaged over about 0.1 eV, so beside a steep edge they take in its tail.", "The rest of the states lies in shells that aren't named, such as most elements' outer s, or in no orbital, as between the atoms. Most metals' empty p shells aren't projected on, so their neighbours' counts and shares take in part of that weight.", "The remaining notes are on the crystal's structure and ground state.", "r²SCAN puts the magnetic metals Cr, Fe and Co too low in energy beside many of their compounds, so one that has been made can seem unstable, most of all where that element is among its competing phases.", "r²SCAN can give a metal moments that are too large, or that the real one lacks, and can choose the wrong order."], "structure": {"cell": {"a": 4.26, "b": 6.068, "c": 12.791}, "sites": [["Ti", "4e", 0, 0.25, 0.1662], ["Ti", "4e", 0, 0.25, 0.5016], ["Nb", "4e", 0, 0.25, 0.8308], ["Co", "4a", 0, 0, 0], ["Co", "8h", 0, 0.0116, 0.3362]], "relaxed_in": "r²SCAN", "starting_structure": "a calculated one from the Alexandria database"}, "values": {"filled_shells": {"Ti 3d": {"electrons_per_atom": 2.9, "centre_eV": -2.25, "lower_mark_eV": -4.2, "upper_mark_eV": -0.5}, "Nb 4d": {"electrons_per_atom": 4.5, "centre_eV": -2.5, "lower_mark_eV": -4.6, "upper_mark_eV": -0.5}, "Co 3d": {"electrons_per_atom": 7.7, "centre_eV": -2.62, "lower_mark_eV": -4.1, "upper_mark_eV": -1.3}}, "states_at_the_fermi_level_per_eV_per_atom": 0.55, "mean_states_per_eV_per_atom_in_ranges_from_the_fermi_level": {"−1.5 to 0 eV": 0.83, "−0.3 to 0 eV": 0.61, "0 to 0.3 eV": 0.61, "0 to 1.5 eV": 1.17}, "shares_at_the_fermi_level_percent": {"Ti 3d": 41, "Nb 4d": 23, "Co 3d": 19, "the rest": 17}, "states_at_the_fermi_level_per_eV_per_atom_of_its_element": {"Ti 3d": 0.67, "Nb 4d": 0.74, "Co 3d": 0.21}}, "ground_state": {"method": "r²SCAN", "program": "our DFT code", "energy_above_hull_meV_per_atom": 10, "magnetic_order": "ferromagnetic"}, "notes_on_the_results": {"notes": ["Within 1.5 eV of the Fermi level the density of states, per eV and atom and averaged over about 0.1 eV, is highest (2.44) at +1.30 eV. Within 1.5 eV of the Fermi level it is lowest (0.55) at the Fermi level."]}, "run_times": {"this_property": ["Our DFT code, r²SCAN single point with density of states (12 atoms, 9×9×9 k-mesh, 16×16×16 k-mesh for the density of states, spin-polarised): 2.2 min on 16 vCPUs (AMD EPYC)."]}}